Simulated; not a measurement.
{"formula": "MgZnO2", "space_group": "Pna2_1", "property": "surface energy and band edges", "of": {"face": "(1 1 0)", "terminations": ["ZnO, with ZnO at 0.37 Å beneath it as cut", "ZnO, with MgO at 0.35 Å beneath it as cut"]}, "method": {"name": "r²SCAN on a slab, with HSE06 for the band edges that are marked so", "program": "dft", "known_error": "In our tests on ten faces, ionisation energies were on average 0.4 eV off in HSE06 and 0.8 in r²SCAN, and up to 1.1 and 1.7 too low (MgO), and seven faces' affinities 0.3 and 0.4 eV off on average, and up to 0.9 and 1.2; the surface energy is untested."}, "notes": ["The band edges are the crystal's own, and leave out the face's states in the gap, which either side may hold.", "The cut breaks 9.0 Zn–O (1.97 to 1.98 Å) and 4.5 Mg–O (1.96 Å) bonds per nm², for the two new faces together.", "The slab's two sides differ, so its energy and stress are their means, and any pair of numbers is in the order of the terminations.", "The slab is bare and stoichiometric. A learned potential (PET-OMat) chose its cut and starting positions, from which r²SCAN relaxed it, with its middle held. A reconstruction may have been missed.", "The remaining notes are on the crystal's structure and ground state.", "The gap in r²SCAN is typically 20 to 30% too narrow, by our tests."], "values": {"mean_surface_energy_J_per_m2": 1.31, "ionisation_energy_eV": [6.78, 6.08], "electron_affinity_eV": [4.07, 3.36], "ionisation_energy_hse06_eV": [7.54, 6.88], "electron_affinity_hse06_eV": [3.65, 2.99], "filled_surface_states_above_valence_top_eV": 0.33, "mean_tensile_surface_stress_averaged_over_directions_N_per_m": -0.8, "outer_atoms_move_out_from_slab_middle_A": [{"O": -0.01, "Zn": -0.23}, {"O": -0.03, "Zn": -0.31}]}, "structure": {"cell": {"a": 5.645, "b": 6.495, "c": 5.151}, "sites": [["Mg", "4a", 0.0864, 0.1249, 0], ["Zn", "4a", 0.0825, 0.6251, -0.0002], ["O", "4a", 0.0831, 0.1232, 0.6162], ["O", "4a", 0.0825, 0.6267, 0.6139]], "relaxed_in": "r²SCAN", "starting_structure": "a calculated one from the Alexandria database", "slab": {"atoms": 80, "thickness_A": 21.3, "surface_cell": {"a": 5.15, "b": 8.61, "gamma": 90.0}}}, "ground_state": {"method": "r²SCAN", "program": "dft", "energy_above_hull_meV_per_atom": 52, "magnetic_order": "none"}, "run_times": {"this_property": ["The learned potential PET-OMat, first guess at the structure, which DFT may not use (16 atoms): 10 s on 4 vCPUs (AMD EPYC).", "The learned potential PET-OMat, screening and relaxations of candidate slabs, 4 runs (at most 128 atoms): from 38 s (1 face) to 6.0 min (13 faces) on 16 vCPUs (AMD EPYC), summing to 9.3 min.", "r²SCAN relaxation in a fixed cell, 8 runs (cell with vacuum, 4 steps): from 50 s (32 atoms, 12 k-points) to 7.1 min (80 atoms, 8 k-points) on 16 vCPUs, summing to 18 min.", "r²SCAN single point, 9 runs: from 13 s (16 atoms, 72 k-points) to 91 s (32 atoms, 16 k-points, cell with vacuum) on 4 vCPUs (Intel Xeon), summing to 6.8 min.", "r²SCAN single point, 7 runs (cell with vacuum): from 28 s (48 atoms, 6 k-points) to 2.4 min (80 atoms, 12 k-points) on 16 vCPUs, summing to 8.2 min.", "r²SCAN single point with band energies, 4 runs (cell with vacuum): from 2.9 min (48 atoms, 16 k-points, bands at 28 k-points) to 12 min (80 atoms, 12 k-points, bands at 29 k-points) on 16 vCPUs, summing to 21 min.", "r²SCAN single point with band energies, 2 runs (16 atoms, bands at 1 k-point): 12 s (32 k-points) and 16 s (54 k-points) on 4 vCPUs (Intel Xeon).", "HSE06 single point, 5 runs: from 32 s (16 atoms, 54 k-points) to 12 min (48 atoms, 6 k-points, cell with vacuum) on 16 vCPUs, summing to 22 min.", "Together these used 22 vCPU-hours.", "These runs were for 4 cuts of its faces together."]}}